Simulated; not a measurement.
{"formula": "Pt2Cu3Zn8", "space_group": "C2/m", "property": "electric field gradients and quadrupole couplings", "method": {"name": "r²SCAN", "program": "dft", "known_error": "These runs use's own PAW data, which differ from the ground state's."}, "notes": ["The gradients are for atoms at rest. Vzz is the tensor's principal value of largest size. A coupling is the size of eQVzz/h, for the isotope's tabulated quadrupole moment Q (Stone, IAEA, INDC(NDS)-0833, 2021). A site's number counts its element's sites in the structure's order.", "Spin–orbit coupling is left out, which can move the gradients at and beside Pt. In our tests it moved some heavy elements' by next to nothing, and Bi's in Bi₂Se₃ by over half.", "We haven't compared a gradient at Pt with measurement, so the known error doesn't cover it."], "structure": {"cell": {"a": 11.008, "b": 7.072, "c": 4.982, "beta": 98.66}, "sites": [["Pt", "4i", 0.207, 0, 0.8117], ["Cu", "2a", 0, 0, 0], ["Cu", "4h", 0, 0.1696, 0.5], ["Zn", "4i", 0.1944, 0, 0.3159], ["Zn", "4i", 0.4094, 0, 0.6158], ["Zn", "8j", 0.113, 0.3141, 0.9223]], "relaxed_in": "r²SCAN", "starting_structure": "a calculated one from the Alexandria database"}, "values": {"sites": {"Pt": {"Vzz_1e21_V_per_m2": 24.7, "asymmetry": 0.37, "Vzz_axis": "along b"}, "Cu1": {"Vzz_1e21_V_per_m2": -5.63, "asymmetry": 0.29, "isotope": "63Cu", "quadrupole_coupling_size_MHz": 29.9, "highest_NQR_line_MHz": 15.2}, "Cu2": {"Vzz_1e21_V_per_m2": 3.14, "asymmetry": 0.09, "isotope": "63Cu", "quadrupole_coupling_size_MHz": 16.7, "highest_NQR_line_MHz": 8.36}, "Zn1": {"Vzz_1e21_V_per_m2": -12.3, "asymmetry": 0.74, "isotope": "67Zn", "quadrupole_coupling_size_MHz": 36.3, "highest_NQR_line_MHz": 10.0}, "Zn2": {"Vzz_1e21_V_per_m2": -8.14, "asymmetry": 0.31, "isotope": "67Zn", "quadrupole_coupling_size_MHz": 24.0, "highest_NQR_line_MHz": 7.07}, "Zn3": {"Vzz_1e21_V_per_m2": -6.78, "asymmetry": 0.64, "isotope": "67Zn", "quadrupole_coupling_size_MHz": 20.0, "highest_NQR_line_MHz": 5.61}}}, "ground_state": {"method": "r²SCAN", "program": "dft", "energy_above_hull_meV_per_atom": 109, "magnetic_order": "none"}, "notes_on_the_results": {"notes": ["By Löwdin's projections in the DFT code, Pt's d orbitals hold 9.37 electrons, and dxy + dx²−y² − (dxz + dyz)/2 − dz² is −0.10, with z along the axis of Vzz. These counts move charge from anions to cations, so they compare only between sites with like neighbours, and to about 0.03 electron. A positive imbalance makes Vzz more positive, but uneven p orbitals, which aren't counted, often outweigh it.", "The gradient at Pt is what is left of large parts that cancel.", "At Cu1, Cu2, Zn1, Zn2 and Zn3, a coarser mesh of k-points may change the gradient by up to a quarter, or by 0.04 × 10²¹ V/m² where it is small."]}, "run_times": {"this_property": ["r²SCAN single point with electric field gradients (13 atoms, 1,125 k-points): 48 s on 16 vCPUs (Intel Xeon).", "r²SCAN single point with electric field gradients on a coarser k-mesh as a check (13 atoms, 480 k-points): 28 s on 4 vCPUs (Intel Xeon).", "r²SCAN single point (13 atoms, 480 k-points): 45 s on 16 vCPUs (Intel Xeon).", "Together these used 27 vCPU-minutes."]}}